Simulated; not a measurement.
{"formula": "CsRb2OsO4", "space_group": "I-4m2", "property": "band gap and magnetic moments under pressure", "method": {"name": "r²SCAN, from cells of slightly less and more volume with the shape and atoms relaxed, at 0 K", "program": "dft", "known_error": "In our tests of r²SCAN on nine mostly stiff crystals without moments, the gap's dE/d ln V was on average 1.0 eV from the measured one and its dE/dP 7 meV per GPa, though a soft crystal's error per GPa can be many times that, and those tests say nothing of a magnet's slopes."}, "notes": ["The slopes leave out spin–orbit coupling, which can change them.", "The remaining notes are on the crystal's structure and ground state.", "The magnetic orders were compared without spin–orbit coupling, which is strong on Os, and can change which is lowest.", "r²SCAN can choose the wrong magnetic order, or give one to a crystal that really has none."], "caution": "Some of these results are doubtful; see the notes after them.", "structure": {"cell": {"a": 6.616, "c": 7.753}, "sites": [["Cs", "2a", 0, 0, 0], ["Rb", "2b", 0, 0, 0.5], ["Rb", "2c", 0, 0.5, 0.25], ["Os", "2d", 0, 0.5, 0.75], ["O", "8h", 0.3035, 0.8035, 0.25]], "relaxed_in": "r²SCAN", "starting_structure": "a calculated one from the Alexandria database"}, "values": {"gap_slope_with_pressure_meV_per_GPa": -14.5, "gap_slope_with_log_volume_eV": 0.47, "least_direct_gap_slope_with_log_volume_eV": 0.47, "log_moment_slope_with_log_volume": 0.12, "hydrostatic_bulk_modulus_GPa": 32.3}, "ground_state": {"method": "r²SCAN", "program": "dft", "energy_above_hull_meV_per_atom": 6, "band_gap_eV": 0.41, "band_gap_with_spin_orbit_eV": 0.42, "magnetic_order": "antiferromagnetic", "kind_of_order_is_decided_in_this_method": false}, "notes_on_the_results": {"notes": ["With 2% less and more volume (steps of 0.02 in ln V), and the shape and atoms relaxed, in the same magnetic order, the pressure changes by +0.68 and −0.61 GPa, which is a bulk modulus of 32.3 GPa. Each 1% of volume changes a by 0.17% and c by 0.66%.", "The r²SCAN gap changes by −9 meV when squeezed and by +9 meV when stretched, so dE/d ln V is 0.47 eV and dE/dP is −14.5 meV per GPa.", "The gap stays direct, so the least direct gap has nearly the same slope.", "The integral of the spin density's size, which is 0.16 μB per atom, changes by −0.25% when squeezed and by +0.24% when stretched, so d ln m/d ln V is 0.12.", "Its elastic constants didn't settle whether the structure is mechanically stable, and these results are for it with its symmetry kept.", "A slope of under 1 eV in the volume is within the method's error, so even its sign is unsure.", "The remaining notes are on the crystal's structure and ground state.", "The magnetic order is undecided, since the lowest states are too close to rank with confidence.", "The gap depends on the order: in r²SCAN and on the same k-points, another state, with a net moment of 1.0 μB per formula unit, has a gap that is 0.12 eV narrower.", "A distortion to a lower symmetry strains the crystal by up to 0.8% and shifts atoms by up to 0.03 Å, which is averaged out in the structure that is given.", "Without a U, the gap in r²SCAN of a compound with moments on an open d shell can be several times too narrow."]}, "run_times": {"this_property": ["r²SCAN relaxation in a fixed cell, 8 runs (16 atoms, 108 k-points, spin-polarised): from 14 s (1 step) to 46 s (5 steps) on 16 vCPUs, summing to 3.5 min.", "r²SCAN single point with band energies, 3 runs (16 atoms, 108 k-points, bands at 38 k-points, spin-polarised): 24 to 49 s each on 16 vCPUs (Intel Xeon), summing to 1.7 min.", "Together these used 83 vCPU-minutes."]}}